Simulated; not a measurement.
{"formula": "TaB2", "space_group": "P6/mmm", "property": "dilute substitutional solute", "of": {"solute": "Zn"}, "method": {"name": "r²SCAN supercell, relaxed in a fixed cell and corrected for its strain", "program": "dft", "known_error": "In pure non-magnetic metals, plain r²SCAN missed 22 measured heats of solution by 0.13 eV on average and up to 0.5, 32 changes of volume by 0.6 Å³ and up to 3.8, with transition metals' the worst, and 18 bindings with a vacancy by 0.07 eV and up to 0.2, and all three heats at saturation were 0.3 to 0.7 eV too high; no compound was checked."}, "notes": ["One atom of Zn took the place of one of Ta or B in a supercell of 81 atoms that repeats every 9.3 Å, and the atoms were relaxed in the fixed cell. Each of two unlike sites was calculated.", "No site between the atoms was calculated. Each relaxation kept its starting symmetry, so a lower form with less would have been missed. Zero-point motion and the entropy of vibrations are left out.", "The values leave out spin–orbit coupling."], "values": {"replaces": "Ta", "heat_of_solution_from_its_element_eV": 1.3, "chemical_potential_of_the_replaced_atom_for_that_heat_from_its_element_eV": -1.32, "heat_of_solution_at_saturation_eV": 1.3, "change_of_volume_Å3_per_solute_atom": -0.3, "strongest_binding_with_a_neighbouring_vacancy_eV": 0.05, "that_vacancy_is_of": "B"}, "structure": {"cell": {"a": 3.09, "c": 3.306}, "sites": [["Ta", "1a", 0, 0, 0], ["B", "2d", "1/3", "2/3", 0.5]], "relaxed_in": "r²SCAN", "starting_structure": "a measured one from the Crystallography Open Database"}, "ground_state": {"method": "r²SCAN", "program": "dft", "energy_above_hull_meV_per_atom": 65, "magnetic_order": "none"}, "notes_on_the_results": {"notes": ["Its heat of solution on Ta is 1.30 eV, counted from hcp Zn (space group P6_3/mmc). That is for the growth of the host that favours the solute most, with a chemical potential, counted from the element at 0 K, of −1.32 eV for Ta, in equilibrium with solid Ta₅B₁₂ from our own calculations. It would be 2.21 eV on B, in the growth that favours each. None of the compounds of Zn that were calculated would form first in that growth, so the heat at saturation is the same. The higher that is, the less dissolves. The host lies 65 meV per atom above its competing phases, which set the chemical potentials. Its own atoms' are on average that much higher, and one element's may be several times that, which would shift the heats.", "Relaxing moves the nearest atoms: 12 B by 0.01 Å inwards on average. By the cell's stress and the host's bulk modulus, each atom of Zn would shrink the crystal by 0.3 Å³, or 4% of a mean atom's volume. No moment was put on the solute.", "Its binding energy with a vacancy of B at 2.43 Å is 0.05 eV, so they attract. There the Zn, which is on Ta, moves 0.65 Å towards the empty site, which is 27% of the way. With other neighbours it is −0.08 eV for Ta at 3.09 Å and −0.33 eV for Ta at 3.31 Å. Each is counted from the solute and the vacancy in cells of their own, with every cell corrected for its strain. A lone vacancy takes −1.26 eV on Ta and −1.06 eV on B, in the growth for which the heat of solution is given."]}, "run_times": {"this_property": ["Choice of a supercell: 3 s on 16 vCPUs (AMD EPYC).", "r²SCAN single point, 3 runs (3 atoms, 7,938 k-points): 9 to 10 s each on 4 vCPUs, summing to 29 s.", "r²SCAN single point, 14 runs: from 30 s (81 atoms, 3×3×3 k-mesh, spin-polarised) to 4.7 min (80 atoms, 294 k-points) on 16 vCPUs (AMD EPYC), summing to 21 min.", "r²SCAN relaxation in a fixed cell, 14 runs (3×3×3 k-mesh): from 18 s (81 atoms, 4 steps) to 90 s (80 atoms, 7 steps) on 16 vCPUs (AMD EPYC), summing to 9.2 min.", "Together these used 8.0 vCPU-hours.", "Its runs, timed or not, include those on the perfect crystal, but not any shared ones behind its elements' energies and its competing phases."]}}